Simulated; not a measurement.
{"series": "The residual resistivity of metals with F on sites of the host, about 12 for each 100 of all the crystal's sites", "what_changes": "the host", "about": "These values are gathered from the members' own records, and the series may have further members that aren't given here. A pair of members is compared in the methods that have both. The methods disagree on it if two put it in opposite orders, each by more than any stated margin, and it's otherwise too close to tell if one is within that margin. Signs are counted likewise. A percentage is null where the mean size is within the margin. Agreement between methods doesn't show that they're right.", "quantities": [{"quantity": "the residual resistivity, in µΩ·cm", "methods_and_checks": ["The Kubo–Greenwood formula on plane-wave DFT in VASP, with our own extrapolation from an added scattering rate η to none, in three random supercells of about 200 sites, with their atoms at rest after relaxations by a learned potential and then PBEsol. The cells' scatter leaves a value unsure by several per cent or more, in all the methods alike, so close members' order is unsure. We didn't calculate whether a crystal would hold so much disorder. We compared about 680 of our results with about 3 defects for each 100 sites, in PBEsol, with the dilute limit by another method and program, which they needn't match exactly. In hosts with ample carriers, about 530 defects with no spin gave a median of 0.99 times that limit, with four fifths between 0.78 and 1.22 times, and all between 0.3 and 2.5. Another 70 weak scatterers, whose limit is under 5 µΩ·cm, gave 0.8 to 2.3 times, and 34 that were run with spin 0.2 to 1.9. In semimetals and other hosts with few carriers, 46 gave 0.1 to 3.3 times. That leaves out the cases that we call unresolved and ten whose guests lay in another place, and no larger amount was compared. The functionals share these errors, so their spread is no bound on them. This method narrowly passed its lab check on crystals. r²SCAN (or PBEsol, for three with moments) was off by a factor of 1.32 on average, where our limit for passing is 1.35, against the measured residual resistivities of 21 crystals with 2 to 26% of vacancies or solutes. It gave 0.6 to 1.3 times the measured value, but 3.5 times for one nitride whose perfect crystal is unstable. It put in the right order all ten pairs that differ only in amount, and whose measured values differ by over 20%. None had interstitials or exchanged atoms, and none was of NiAl, TiN, Ru, Mo, Rh or Ir."], "members": [{"member": "Cu (fcc), with 12.0 for each 100 of all its sites", "note": "In the relaxation up to 15% of a cell's atoms on sites moved by over 0.6 Å, so the lattice has partly rebuilt itself, and the name says only how it began.", "r²SCAN": 68.3, "PBEsol": 65.2, "LDA": 64.8}, {"member": "Al (fcc), with 12.0 for each 100 of all its sites", "note": "In the relaxation up to 14% of a cell's atoms on sites moved by over 0.6 Å, so the lattice has partly rebuilt itself, and the name says only how it began.", "r²SCAN": 44.0, "PBEsol": 39.7, "LDA": 39.1}, {"member": "Ir (fcc), with 12.0 for each 100 of all its sites", "note": "In the relaxation up to 11% of a cell's atoms on sites moved by over 0.6 Å, so the lattice has partly rebuilt itself, and the name says only how it began.", "r²SCAN": 56.7, "PBEsol": 54.9, "LDA": 54.3}, {"member": "Mo (bcc), with 12.0 for each 100 of all its sites", "note": "In the relaxation up to 12% of a cell's atoms on sites moved by over 0.6 Å, so the lattice has partly rebuilt itself, and the name says only how it began.", "r²SCAN": 90.1, "PBEsol": 85.9, "LDA": 84.4}, {"member": "Rh (fcc), with 12.0 for each 100 of all its sites", "note": "In the relaxation up to 10% of a cell's atoms on sites moved by over 0.6 Å, so the lattice has partly rebuilt itself, and the name says only how it began.", "r²SCAN": 43.8, "PBEsol": 42.3, "LDA": 42.1}, {"member": "W (bcc), with 12.0 for each 100 of all its sites", "note": "Spin–orbit coupling, which these values lack, raised the resistivity of a lone defect of their sort by 18% in our other runs. In the relaxation up to 12% of a cell's atoms on sites moved by over 0.6 Å, so the lattice has partly rebuilt itself, and the name says only how it began.", "r²SCAN": 116.0, "PBEsol": 109.0, "LDA": 106.0}], "agreement": {"margin": 2.0, "all methods": {"on_each_member's_sign": {"agree": 6, "disagree": 0}, "on_each_pair's_order": {"agree": 14, "disagree": 0, "too_close_to_tell": 1}}, "PBEsol against r²SCAN": {"on_each_member's_sign": {"agree": 6, "disagree": 0}, "on_each_pair's_order": {"agree": 14, "disagree": 0, "too_close_to_tell": 1}, "mean_difference": -3.65, "mean_absolute_difference_as_percent_of_the_mean_size": 5.2, "mean_absolute_difference_in_changes_between_members_as_percent_of_their_mean_size": 7.1}, "LDA against r²SCAN": {"on_each_member's_sign": {"agree": 6, "disagree": 0}, "on_each_pair's_order": {"agree": 14, "disagree": 0, "too_close_to_tell": 1}, "mean_difference": -4.7, "mean_absolute_difference_as_percent_of_the_mean_size": 6.7, "mean_absolute_difference_in_changes_between_members_as_percent_of_their_mean_size": 10.3}}}]}